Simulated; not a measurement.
{"formula": "Pt6Zn5In", "space_group": "Immm", "property": "plasma frequency and Fermi velocity", "method": {"name": "r²SCAN", "program": "The DFT code and BoltzTraP2 26.3.1", "known_error": "In our tests on 28 metals, its plasma frequencies missed the measured ones by 13% in the median and were mostly too high, most of all in the magnets Fe and FeSn, at 1.7 and 2.6 times the measured."}, "notes": ["BoltzTraP2 interpolated the bands from 11197 irreducible k-points. The sums over the Fermi surface are at 300 K, without spin–orbit coupling. The plasma frequency is Drude's, unscreened. All electrons are taken to have one mean free path λ, which isn't calculated. Correlations that make electrons heavier are left out."], "structure": {"cell": {"a": 4.053, "b": 7.15, "c": 12.199}, "sites": [["Pt", "4g", 0, 0.2353, 0], ["Pt", "8l", 0, 0.2567, 0.3314], ["Zn", "2b", 0, 0.5, 0.5], ["Zn", "4i", 0, 0, 0.17], ["Zn", "4j", 0.5, 0, 0.331], ["In", "2c", 0.5, 0.5, 0]], "relaxed_in": "r²SCAN", "starting_structure": "a calculated one from the Alexandria database"}, "values": {"plasma_frequency_eV": 6.92, "rms_fermi_velocity_1e5_m_per_s": 11.9, "resistivity_times_mean_free_path_1e-16_ohm_m2": 12.8, "lowest_plasma_frequency_eV": 6.12, "highest_plasma_frequency_eV": 8.21, "resistivity_times_mean_free_path_along_best_axis_1e-16_ohm_m2": 9.1, "resistivity_times_mean_free_path_along_worst_axis_1e-16_ohm_m2": 16.6}, "ground_state": {"method": "r²SCAN", "program": "dft", "energy_above_hull_meV_per_atom": 27, "magnetic_order": "none"}, "notes_on_the_results": {"notes": ["The plasma frequency is 8.21 eV along b, 6.21 along a and 6.12 along c, with a root mean square of 6.92. On their own k-mesh, these sums have 0.19 states per eV and atom at the Fermi level.", "The resistivity times λ is 9.10 × 10⁻¹⁶ Ω m² along b, 15.6 along a and 16.6 along c, with a harmonic mean of 12.8."]}, "run_times": {"this_property": ["r²SCAN single point with band energies, 24 runs (12 atoms, 240 k-points): from 10 s (bands at 93 k-points) to 44 s (bands at 1,120 k-points) on 16 vCPUs (AMD EPYC), summing to 11 min.", "BoltzTraP2, band interpolation and Boltzmann transport, 4 runs (12 atoms, 5 bands): from 10 s (496 irreducible k-points) to 13 s (192 irreducible k-points) on 4 vCPUs (AMD EPYC), summing to 47 s.", "BoltzTraP2, band interpolation and Boltzmann transport, 2 runs (12 atoms, 5 bands): 49 s (4,063 irreducible k-points) and 8.7 min (11,197 irreducible k-points) on 32 vCPUs (AMD EPYC).", "Together these used 8.1 vCPU-hours."]}}